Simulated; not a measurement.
{"material": "amorphous SiO₂/largely crystalline HfO₂ with an oxide layer of 50% Mo and 50% Y", "family": "dipole layers between amorphous silica and largely crystalline hafnia", "design": {"dopant": "Y", "codopant": "Mo", "share": 50}, "added_cations_1e14_per_cm2": {"Mo": 3.63, "Y": 3.63}, "method": "Learned potentials made this structure. NEP89 quenched the two films, and PET-MAD relaxed them, and then, with every mass set to 25 u, melted the middle of the stack at 5000 K, held it at 3200 K for 4.5 ps, cooled it to 1400 K in 9 ps and then to 100 K, and relaxed it. r²SCAN at 500 eV (PAW, Γ point, dipole correction) then relaxed it for up to 12 steps, towards 0.12 eV/Å. Atoms tagged 0 stayed where the potentials put them, and those tagged 2 moved as one body. The undoped stacks' and crystalline oxides' values were calculated beforehand in the DFT code, with the same PAW files. A threshold shift is the vacuum step of a blank, which is the same stack with a layer of HfO₂, less this stack's.", "check_against_measurements": "This method missed its check: for six elements, differences between mean shifts were 0.32 V off, where 0.25 was allowed and predicting no change gives 0.44. That supports a large change's direction, and not its size. The other quantities are unchecked. No measured shift was compared for Mo. Measured with Y alone, in other stacks: −0.14 V for 0.1 nm of its oxide, and −0.22 V for 0.7 nm (Zheng et al., IEEE Transactions on Electron Devices, 2022).", "limits": "There is no silicon channel, gate metal or fixed charge, and the layer was put at the interface by hand. The potentials have no explicit long-range electrostatics. PET-MAD's energies favour large dipoles more than r²SCAN's do, so it probably exaggerates differences between layers. The slab's free faces can set its gap. The melt's height is fixed by an assumed volume for each oxide, which the added thickness mostly repeats.", "note": "This is one small glass. Its step scatters from glass to glass by 0.6 to 1.2 V, depending on the layer, so only the mean of many is a prediction. A state's shares are as the DFT code divides it among the atoms, and another division would give other shares.", "zero_of_the_shifts": "The blank only adds HfO₂ to HfO₂, which should shift nothing, yet its vacuum step lies 0.26 ± 0.05 V from that of the stack with no layer, for an unknown cause. So the zero of these shifts is unsure by about that much, and those from the blank were mostly more negative than the measured ones. This layer's mean shift is negative from the blank and positive from the stack with no layer, so the calculation doesn't show which way it moves a threshold.", "threshold_shift_of_all_cells_V": {"mean": -0.226, "standard_error": 0.074, "cells": 128, "mean_from_the_stack_with_no_layer": 0.039}, "r2SCAN": {"vacuum_step_hafnia_less_silica_eV": -1.958, "slab_gap_eV": 2.516, "highest_filled_state_shares": {"O": 0.95, "Si": 0.04, "Hf": 0.0, "Y": 0.01, "Mo": 0.0}, "lowest_empty_state_shares": {"O": 0.4, "Si": 0.01, "Hf": 0.03, "Y": 0.01, "Mo": 0.55}, "threshold_shift_V": 0.99, "largest_force_left_eV_per_angstrom": 1.865, "dopants": {"Mo": {"effective_coordination_number": 3.66, "oxygen_bond_angstrom": 1.763, "share_of_its_oxygens_on_Si": 0.2, "share_of_its_oxygens_on_Hf": 0.27}, "Y": {"effective_coordination_number": 4.97, "oxygen_bond_angstrom": 2.236, "share_of_its_oxygens_on_Si": 0.4, "share_of_its_oxygens_on_Hf": 0.55}}, "Si_O_Si_bridges": 41, "oxygens_on_one_Si": 14, "O_O_bonds": 0}, "structure_from_the_learned_potentials": {"cell_angstrom": [10.5, 10.5, 30.0], "elements": "O O O Si O O Si O O Si Si Si O O Si Si O Si O Si O Si Si Si O O Si O Si O O O Si Si O O Si O O Si O O Si O O O O O O O O O O Si O Si Si O O Si O O O O O O O O Si O O O O Hf Hf O O O O O O O O Hf Hf O O Hf O O O Hf O O O O Hf Hf O O O O Hf O Hf O O O Hf O Hf Hf O O O O O Hf Hf Hf O O O Hf Hf O O Hf O Hf O O O Hf O Hf O O O O Hf O Hf O O O O Y O O Y Y O O O Y O Mo O O Mo Mo Mo O O O O O O O", "tags": "01101111001111000100001000001101110101111011110100001100111001111000101021211221222121121211111111222211122221221211122112212211122222112112221111111111111111111111111111", "positions_angstrom": [[9.99, 1.163, 5.289], [6.38, 0.318, 11.014], [9.875, 1.827, 18.079], [6.334, 0.602, 7.078], [10.214, 8.39, 9.281], [10.402, 4.035, 19.203], [5.684, 4.561, 16.075], [9.683, 6.964, 11.296], [8.33, 4.993, 7.781], [7.31, 4.896, 9.045], [10.078, 0.486, 10.991], [3.689, 7.633, 9.208], [7.778, 8.704, 10.272], [9.821, 2.007, 11.529], [10.016, 8.405, 7.669], [2.273, 7.023, 6.899], [2.165, 5.665, 6.0], [5.448, 5.79, 10.874], [5.89, 4.426, 8.365], [10.462, 2.546, 6.078], [2.137, 4.033, 8.07], [7.879, 7.685, 5.855], [4.703, 5.672, 13.541], [8.198, 4.75, 6.164], [9.816, 9.944, 7.168], [5.176, 10.099, 6.526], [4.969, 8.501, 6.748], [7.59, 0.715, 6.06], [5.184, 0.154, 12.105], [7.897, 3.689, 10.057], [8.616, 7.689, 7.293], [9.82, 4.047, 15.943], [9.32, 3.398, 10.784], [9.076, 0.453, 17.695], [2.608, 6.528, 8.424], [4.761, 4.36, 10.69], [9.007, 10.452, 5.843], [9.352, 4.351, 12.154], [4.094, 4.234, 13.404], [7.452, 10.271, 9.932], [9.733, 9.562, 11.744], [3.49, 7.952, 6.304], [3.604, 8.466, 13.148], [0.078, 6.365, 13.888], [8.912, 0.505, 9.857], [3.706, 0.59, 11.365], [8.546, 9.016, 5.092], [5.541, 5.924, 15.032], [6.987, 0.029, 8.443], [0.841, 7.789, 6.948], [8.214, 6.169, 5.321], [1.482, 3.083, 5.717], [4.321, 6.908, 10.481], [2.522, 9.96, 10.954], [6.249, 7.796, 6.01], [5.566, 3.624, 6.966], [1.027, 3.07, 8.821], [5.839, 6.036, 12.435], [1.962, 2.463, 9.963], [2.477, 4.132, 6.485], [10.492, 2.224, 7.66], [6.832, 6.073, 10.023], [3.63, 6.908, 13.482], [2.912, 8.992, 9.708], [1.797, 4.59, 14.809], [5.664, 2.043, 7.278], [4.088, 3.887, 6.338], [4.992, 8.235, 8.337], [9.327, 8.398, 10.648], [6.736, 4.058, 5.917], [10.393, 3.905, 9.686], [9.41, 3.754, 5.734], [3.468, 0.359, 22.895], [8.999, 0.494, 20.859], [2.056, 5.615, 23.38], [1.794, 2.785, 17.014], [7.956, 0.398, 19.022], [8.677, 2.117, 24.859], [8.679, 9.113, 24.86], [4.989, 3.718, 19.2], [0.941, 0.366, 23.094], [6.192, 3.867, 23.095], [0.619, 9.116, 24.906], [8.807, 7.205, 20.786], [9.973, 0.365, 24.486], [2.293, 5.584, 21.213], [4.835, 2.111, 21.105], [2.057, 9.115, 23.38], [10.091, 5.624, 21.072], [8.678, 5.617, 24.862], [10.09, 2.253, 21.025], [9.002, 3.924, 20.773], [7.582, 2.021, 21.224], [0.267, 0.115, 20.038], [4.835, 5.558, 20.977], [7.631, 3.746, 19.256], [6.229, 5.583, 19.421], [1.07, 5.731, 19.567], [8.72, 7.36, 22.902], [3.427, 9.113, 24.853], [8.721, 0.361, 22.903], [0.618, 2.116, 24.907], [1.092, 9.06, 19.04], [7.626, 7.093, 19.218], [3.688, 3.85, 20.855], [6.193, 0.368, 23.094], [3.467, 3.863, 22.896], [0.939, 3.865, 23.092], [4.72, 7.365, 24.481], [2.464, 3.81, 19.226], [7.308, 9.116, 23.387], [2.055, 2.116, 23.379], [7.973, 9.13, 21.131], [5.866, 2.116, 24.908], [7.522, 5.545, 21.22], [6.641, 3.429, 15.394], [2.692, 1.091, 18.954], [4.72, 0.364, 24.48], [9.973, 3.865, 24.486], [0.981, 2.209, 19.472], [2.256, 2.126, 21.264], [0.942, 7.365, 23.093], [6.194, 7.367, 23.096], [3.774, 2.661, 17.767], [4.72, 3.865, 24.48], [5.867, 5.615, 24.908], [4.916, 9.067, 12.416], [6.248, 2.054, 19.609], [5.195, 0.38, 19.303], [7.307, 2.117, 23.386], [3.425, 2.114, 24.85], [3.427, 5.617, 24.851], [0.62, 5.614, 24.906], [9.972, 7.365, 24.485], [4.197, 4.093, 16.449], [3.737, 7.384, 20.692], [3.469, 7.361, 22.895], [6.528, 5.218, 17.298], [2.29, 9.223, 20.987], [8.718, 3.864, 22.903], [7.308, 5.616, 23.388], [5.867, 9.118, 24.907], [3.69, 0.358, 20.727], [1.217, 5.668, 17.423], [3.911, 1.062, 16.243], [5.05, 7.182, 19.107], [8.156, 0.958, 16.43], [6.333, 8.987, 19.272], [2.34, 8.976, 12.264], [8.296, 7.111, 15.927], [3.208, 3.33, 11.546], [8.211, 3.299, 17.14], [6.732, 8.652, 14.345], [10.017, 9.664, 17.707], [6.202, 8.742, 16.986], [6.147, 1.237, 15.486], [1.622, 5.108, 11.863], [2.682, 10.274, 15.854], [2.246, 9.344, 17.279], [4.842, 9.059, 20.97], [0.056, 5.719, 12.346], [6.706, 7.609, 15.692], [1.049, 4.296, 16.289], [5.427, 1.006, 13.421], [5.905, 2.151, 17.544], [1.136, 0.212, 10.656], [1.313, 0.44, 15.147], [2.35, 7.351, 19.22], [3.496, 9.162, 14.651], [10.384, 7.578, 19.572]]}, "structure_after_r2SCAN": {"cell_angstrom": [10.5, 10.5, 30.0], "elements": "O O O Si O O Si O O Si Si Si O O Si Si O Si O Si O Si Si Si O O Si O Si O O O Si Si O O Si O O Si O O Si O O O O O O O O O O Si O Si Si O O Si O O O O O O O O Si O O O O Hf Hf O O O O O O O O Hf Hf O O Hf O O O Hf O O O O Hf Hf O O O O Hf O Hf O O O Hf O Hf Hf O O O O O Hf Hf Hf O O O Hf Hf O O Hf O Hf O O O Hf O Hf O O O O Hf O Hf O O O O Y O O Y Y O O O Y O Mo O O Mo Mo Mo O O O O O O O", "tags": "01101111001111000100001000001101110101111011110100001100111001111000101021211221222121121211111111222211122221221211122112212211122222112112221111111111111111111111111111", "positions_angstrom": [[9.99, 1.163, 5.289], [6.23, 0.124, 10.998], [9.206, 1.367, 17.92], [6.334, 0.602, 7.078], [10.218, 8.414, 9.276], [9.37, 3.638, 18.996], [4.978, 4.279, 16.067], [9.669, 6.835, 11.166], [8.33, 4.993, 7.781], [7.31, 4.896, 9.045], [9.989, 0.45, 11.03], [3.678, 7.628, 9.186], [7.771, 8.633, 10.234], [9.817, 1.992, 11.558], [10.016, 8.405, 7.669], [2.273, 7.023, 6.899], [2.165, 5.665, 6.0], [5.379, 5.764, 10.841], [5.89, 4.426, 8.365], [10.462, 2.546, 6.078], [2.137, 4.033, 8.07], [7.879, 7.685, 5.855], [4.479, 5.489, 13.442], [8.198, 4.75, 6.164], [9.816, 9.944, 7.168], [5.176, 10.099, 6.526], [4.969, 8.501, 6.748], [7.59, 0.715, 6.06], [5.022, 0.01, 12.075], [7.956, 3.772, 10.118], [8.616, 7.689, 7.293], [9.049, 3.697, 15.678], [9.37, 3.448, 10.872], [8.278, 0.046, 17.615], [2.608, 6.528, 8.424], [4.652, 4.364, 10.598], [9.007, 10.452, 5.843], [9.498, 4.379, 12.247], [3.821, 4.063, 13.329], [7.38, 10.189, 9.94], [9.677, 9.493, 11.755], [3.49, 7.952, 6.304], [3.391, 8.299, 13.086], [0.379, 6.982, 13.641], [8.791, 0.505, 9.949], [3.588, 0.445, 11.313], [8.546, 9.016, 5.092], [5.126, 5.585, 15.0], [6.987, 0.029, 8.443], [0.841, 7.789, 6.948], [8.214, 6.169, 5.321], [1.482, 3.083, 5.717], [4.305, 6.945, 10.485], [2.396, 9.872, 10.863], [6.249, 7.796, 6.01], [5.566, 3.624, 6.966], [1.016, 3.041, 8.791], [5.695, 5.86, 12.436], [1.963, 2.316, 9.838], [2.477, 4.132, 6.485], [10.492, 2.224, 7.66], [6.77, 6.062, 10.016], [3.436, 6.734, 13.356], [2.835, 8.969, 9.596], [0.821, 4.39, 14.283], [5.664, 2.043, 7.278], [4.088, 3.887, 6.338], [4.992, 8.235, 8.337], [9.319, 8.329, 10.639], [6.736, 4.058, 5.917], [10.452, 3.872, 9.738], [9.41, 3.754, 5.734], [2.532, -0.04, 22.806], [8.113, 0.097, 20.778], [1.119, 5.216, 23.291], [1.038, 2.581, 16.572], [7.174, 0.047, 18.925], [7.74, 1.718, 24.77], [7.742, 8.714, 24.772], [4.03, 3.404, 19.117], [0.004, -0.033, 23.006], [5.255, 3.468, 23.006], [-0.318, 8.718, 24.818], [7.94, 6.81, 20.71], [9.036, -0.034, 24.398], [1.338, 5.191, 21.097], [3.898, 1.777, 21.022], [1.12, 8.716, 23.291], [9.191, 5.19, 20.929], [7.741, 5.218, 24.773], [9.179, 1.877, 20.917], [8.047, 3.529, 20.679], [6.673, 1.624, 21.131], [-0.62, -0.291, 19.934], [3.894, 5.189, 20.938], [6.688, 3.353, 19.153], [5.3, 5.22, 19.399], [0.153, 5.316, 19.391], [7.783, 6.961, 22.813], [2.49, 8.714, 24.764], [7.784, -0.038, 22.815], [-0.319, 1.717, 24.819], [0.208, 8.647, 18.896], [6.733, 6.694, 19.199], [2.72, 3.5, 20.754], [5.256, -0.031, 23.005], [2.53, 3.464, 22.808], [0.002, 3.466, 23.003], [3.783, 6.966, 24.392], [1.46, 3.48, 19.098], [6.372, 8.718, 23.298], [1.118, 1.718, 23.29], [7.084, 8.74, 21.038], [4.929, 1.717, 24.819], [6.613, 5.138, 21.152], [6.001, 3.109, 15.611], [1.873, 0.83, 18.842], [3.783, -0.034, 24.391], [9.036, 3.466, 24.397], [0.104, 1.821, 19.425], [1.332, 1.75, 21.178], [0.005, 6.966, 23.005], [5.256, 6.968, 23.007], [2.868, 2.384, 17.587], [3.783, 3.466, 24.392], [4.93, 5.216, 24.82], [4.764, 8.96, 12.546], [5.296, 1.722, 19.541], [4.386, -0.036, 19.344], [6.37, 1.718, 23.297], [2.488, 1.715, 24.761], [2.49, 5.218, 24.762], [-0.317, 5.215, 24.817], [9.035, 6.966, 24.397], [3.466, 3.828, 16.328], [2.802, 7.016, 20.599], [2.532, 6.962, 22.806], [5.66, 5.088, 17.304], [1.393, 8.827, 20.813], [7.78, 3.465, 22.815], [6.371, 5.217, 23.299], [4.93, 8.719, 24.819], [2.821, -0.028, 20.648], [0.349, 5.284, 17.167], [3.012, 0.785, 16.087], [4.15, 6.84, 19.064], [7.372, 0.663, 16.406], [5.485, 8.601, 19.23], [2.208, 8.829, 12.12], [7.952, 6.485, 16.447], [3.12, 3.272, 11.392], [7.695, 2.962, 17.165], [6.638, 7.752, 14.476], [9.177, 9.23, 17.57], [5.752, 8.389, 16.993], [5.405, 0.975, 15.514], [1.698, 5.265, 11.696], [1.971, 9.84, 15.721], [1.49, 9.015, 17.216], [3.921, 8.662, 20.956], [0.2, 5.816, 12.375], [6.404, 7.015, 15.989], [0.257, 4.047, 15.889], [5.214, 0.908, 13.365], [4.853, 1.71, 17.535], [1.027, 0.159, 10.621], [0.586, -0.099, 14.986], [1.438, 6.907, 19.075], [3.082, 8.892, 14.608], [9.49, 7.188, 19.479]]}, "run_times": ["melt and quench of 2 cells with the learned potential PET-MAD, 64 runs (170 atoms): 2,051 to 5,493 s each on 4 vCPUs (AMD EPYC, Intel Xeon).", "r²SCAN relaxation, 128 runs (170 atoms): 131 to 1,350 s each on 16 vCPUs (AMD EPYC, Intel Xeon).", "HSE06 single point, 4 runs (170 atoms): 487 to 845 s each on 16 vCPUs (AMD EPYC, Intel Xeon)."]}